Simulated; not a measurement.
{"formula": "YAgAs2", "space_group": "Pnma", "property": "electric field gradients and quadrupole couplings", "method": {"name": "r²SCAN", "program": "dft", "known_error": "In our tests on 74 crystals, 83 quadrupole couplings of various elements lay typically 10% from the measured ones, and within 25% four times in five, though small ones can be far off."}, "notes": ["The gradients are for atoms at rest. Vzz is the tensor's principal value of largest size. A coupling is the size of eQVzz/h, for the isotope's tabulated quadrupole moment Q (Stone, IAEA, INDC(NDS)-0833, 2021). A site's number counts its element's sites in the structure's order."], "caution": "Some of these results are doubtful; see the notes after them.", "structure": {"cell": {"a": 21.078, "b": 3.95, "c": 3.969}, "sites": [["Y", "4c", 0.1133, 0.25, 0.2327], ["Ag", "4c", 0.25, 0.25, 0.7316], ["As", "4c", 0.0015, 0.25, 0.7078], ["As", "4c", 0.3427, 0.25, 0.2323]], "relaxed_in": "r²SCAN", "starting_structure": "a guess, made by putting other elements into another crystal's structure, and relaxing or resizing it with learned potentials"}, "values": {"sites": {"Y": {"Vzz_1e21_V_per_m2": 4.39, "asymmetry": 0.15}, "Ag": {"Vzz_1e21_V_per_m2": 0.32, "asymmetry": 0.41}, "As1": {"Vzz_1e21_V_per_m2": -30.4, "asymmetry": 0.27, "Vzz_axis": "along a", "isotope": "75As", "quadrupole_coupling_size_MHz": 229, "highest_NQR_line_MHz": 116}, "As2": {"Vzz_1e21_V_per_m2": 13.4, "asymmetry": 0.02, "Vzz_axis": "along a", "isotope": "75As", "quadrupole_coupling_size_MHz": 101, "highest_NQR_line_MHz": 50.4}}}, "ground_state": {"method": "r²SCAN", "program": "dft", "energy_above_hull_meV_per_atom": 44, "magnetic_order": "none"}, "notes_on_the_results": {"notes": ["By Löwdin's projections, As1's p orbital along the axis of Vzz holds 1.47 electrons, and the two across it 1.00 each on average; As2's p orbital along the axis of Vzz holds 1.30 electrons, and the two across it 1.40 each on average. These counts move charge from anions to cations, so they compare only between sites with like neighbours, and to about 0.03 electron. In our tests such counts followed large changes of a gradient, but not always those of about 10%.", "At Y and Ag, a coarser mesh of k-points may change the gradient by up to a quarter, or by 0.04 × 10²¹ V/m² where it is small."]}, "run_times": {"this_property": ["r²SCAN single point with electric field gradients, 2 runs (16 atoms): 24 s (280 k-points) and 32 s (576 k-points) on 16 vCPUs (AMD EPYC).", "r²SCAN single point (16 atoms, 280 k-points): 27 s on 16 vCPUs (AMD EPYC).", "Together these used 22 vCPU-minutes."]}}